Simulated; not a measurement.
{"property": "core-level binding energies and their shifts (XPS)", "surface": "amorphous Al₂O₃ with 7.2 OH per nm²", "species": "WOCl4 (tetrachlorooxotungsten), adsorbed whole. Its W is bonded to 1 O of the surface. It accepts 1 hydrogen bond. Within the slab 1 O–H bond opened and 1 O–H bond formed.", "structure_from": "r²SCAN+rVV10 in our DFT code relaxed it, after a search with a learned potential. It's the lowest structure found in which the adsorbate stays whole, and its reactions, which may lead lower, weren't searched for. In that functional it lies at -1.71 eV from the clean slab and the free adsorbate.", "series": ["Core levels after adsorption of compounds of W on amorphous Al₂O₃ with 7.2 OH per nm², changing the ligands"], "slab": "The slab was cut from a glass that the learned potential PET-MAD-S 1.6 quenched from the melt, and that r²SCAN+rVV10 relaxed to zero stress. Its lower part is held, and carries three split water molecules. That potential placed the water, and annealed the slab, and r²SCAN+rVV10 then chose among several forms. Here its cell has 36 Al, 62 O, 14 H, W and 4 Cl in all, on 1.11 nm², which makes 0.90 of the added species per nm². This is one patch of 1.1 nm² of one glass, whose sites differ from each other and from other patches'. The clean face is metastable, as a rearranged form of a slab of 111 atoms lies about 1.0 eV lower in r²SCAN+rVV10.", "definition": "A binding energy is the energy that takes one electron out of that atom's core shell, with the other electrons relaxed and the nuclei held, as in the main line of an X-ray photoelectron spectrum (XPS). It counts from the clean face's vacuum level, with the substrate's own lines held where they are on the clean face, as spectra are aligned in practice. A measured spectrum counts from the sample's Fermi level, and so lies several eV lower, so it's the distances between the lines here, the substrate's included, that compare with one. A shift is this line less the other, so that a positive one is a higher binding energy. Its initial-state part is the change in the depth of the shell's Kohn–Sham level without a hole, and its final-state part is the rest, which is negative where the hole is better screened. Satellites, multiplets and vibrations are left out.", "method": "Plane-wave PAW DFT in VASP 6.6.1, in r²SCAN, HSE06 and PBEsol, all on that one structure, with a cutoff of 450 eV, real-space projectors, Gaussian smearing of 0.05 eV, the Γ point, and the Coulomb kernel cut off across the vacuum. The PAW files are Al_GW, O, H, W_sv_GW and Cl_GW. Each energy is the difference of two self-consistent total energies, with and without the hole (ΔSCF). The hole is spherical and has no spin, and the rest of the core is frozen. The runs have no spin. The electron leaves the slab. Our own classical correction turns the thin slab, with a hole in every cell, into a thick solid with one hole. It treats the hole as a charge in a layered dielectric (after Komsa and Pasquarello, Phys. Rev. Lett. 110, 095505, 2013), whose permittivity is the slab's own answer to a field in r²SCAN. With a hole the bands' fillings are held, with few or no empty bands, so VASP's warnings of too few bands and of their order are expected. The energy is minimised until a step gains under 3 meV, or for at most 16 steps (twice, if those still gain over 30), in PBEsol from the ground state's orbitals, and then in each other functional from the last one's. That aims at the state which grows out of the ground state, though where the hole pulls an empty level down, electrons can drift into it. Charges are Bader's, from critic2, and count the hole's own. They're only a rough guide to a shift, since a hole makes its atom's basin swell, and the border between two atoms of one element moves easily. So a species' gain of Bader electrons overstates what the hole draws from the slab, most of all where its atom is bonded to the surface. A bond here is a distance within about 0.4 Å of the sum of two covalent radii.", "scale": "The calculation gives only differences, so each functional is made to match one measured line of each element, which no shift depends on: W 4f7/2 at 31.4 eV from the Fermi level in tungsten (as given by the X-Ray Data Booklet), with HSE06 made to match r²SCAN on a smaller cell of it; Cl 2p3/2 at 207.39 eV in HCl gas (as given by Beach, 1985); O 1s at 539.9 eV in H2O gas (as given by Ozaki et al., 2016); Al 2p3/2 at 72.7 eV from the Fermi level in aluminium (as given by Preobrajenski et al., 2021), with HSE06 made to match r²SCAN on AlCl3 gas instead. ", "known_errors": "Our lab check was on OH, water and small molecules on oxides, half of them on TiO₂. r²SCAN missed 14 measured shifts between two lines of one element in one sample by 0.30 eV on average, or 11% of their mean size (HSE06 by 0.31 eV and PBEsol by 0.29 eV), and by 1.1 at most, and had the right sign in 14 of the 14 of 0.2 eV or more. It missed 4 distances between lines of unlike elements by 0.34 eV on average, or 0.16% (HSE06 by 0.26 eV and PBEsol by 0.53 eV), and by 0.5 at most. That met our own marks. It had no case like this one, with such a species on this sort of substrate, so these values' errors may be larger. A transition metal's own line in a compound is less sure: r²SCAN missed 6 measured shifts of Ti, Cr, Fe and Co between gases by 0.45 eV on average, or 18% (HSE06 by 0.30 eV). The scale of W and Al is set in a metallic crystal, and carries over to other materials less well. On such scales r²SCAN's binding energies of gases were off from measurements by -0.1 to +0.1 eV for Sn, -1.2 to -0.3 eV for Ti, -1.1 to -0.3 eV for Cr, +0.3 to +0.4 eV for Fe and +0.2 to +0.9 eV for Co (at most 0.3%), and no other element was tested. A distance between such a line and another element's has that error too, and shifts between like compounds should be surer. On the molecules by which we chose the PAW files, r²SCAN's shifts differed on average from those of all-electron PySCF, whose whole core relaxes, by 0.07 eV for W (1%; 4 molecules; 0.03 eV in the final-state part alone), 0.09 eV for Cl (3%; 7 molecules; 0.03 eV in the final-state part alone), 0.03 eV for O (2%; 8 molecules; 0.05 eV in the final-state part alone) and 0.15 eV for Al (6%; 6 molecules; 0.09 eV in the final-state part alone). In tests on a few insulators and semiconductors, a line moved by 0.03 eV on average and 0.16 at most with the holes twice as far apart, at the same coverage (21 holes, in PBEsol); by 0.03 eV on average and 0.10 at most with a thicker slab (9 holes, in PBEsol); by 0.01 eV on average and 0.08 at most with a finer k-mesh (15 holes, in PBEsol); by 0.03 eV on average and 0.13 at most with a cutoff of 600 eV and exact projectors (9 holes, in r²SCAN). Between our thin slabs of one compound, the distance of the substrate's own lines from each other varies by up to about 0.4 eV (0.7 in SrTiO₃). No shift of a surface species from a free molecule was checked against measurements, and such a one also has the error of the face's vacuum level. The lines are for this coverage, and include the field of the species in the other cells. In three PBEsol tests outside metals, a quarter of the coverage moved a line by 0.14 to 0.37 eV, or 14 to 27% of the species' change to the vacuum level. A line also depends on its structure: bonds 0.02 Å shorter moved one molecule's Hf 4f by 0.22 eV.", "substrate": {"about": "Its own lines are of a hole on one atom near the clean slab's middle, which is only 5 Å under its outermost atoms, moved by their initial-state shifts to the mean of that element's atoms there.", "binding_energy_eV": {"Al 2p3/2": {"r²SCAN": 79.2, "HSE06": 79.16, "PBEsol": 78.93}, "O 1s": {"r²SCAN": 536.03, "HSE06": 535.99, "PBEsol": 536.04}}, "standard_deviation_of_those_atoms'_levels_in_r²SCAN_eV": {"Al": 0.38, "O": 0.44}, "electronic_permittivity_in_the_slab's_middle_in_r²SCAN": 2.8, "change_of_the_vacuum_level_from_the_clean_face's_in_r²SCAN_eV": 0.76}, "lines": [{"line": "W 4f7/2", "atom": "W1", "which_is": "W in WOCl4, bonded to O and 4 Cl, and to O of the surface", "atoms_like_it_with_itself": 1, "bond_lengths_ang": {"O": [1.68], "Cl": [2.3, 2.33, 2.33, 2.35], "surface O": [2.22]}, "height_over_the_clean_face's_outermost_heavy_atom_ang": 1.3, "rerun": "So r²SCAN and HSE06 were run again from r²SCAN's own ground state, which stops sooner, with less of that transfer, and those are the values here. Where a transfer is real, the first value may be the better one. PBEsol's correction for the images takes the new dipole too. At first r²SCAN gave 40.74 eV.", "doubt": "Its energy was slow to settle, probably as electrons drifted into a level that the hole pulls down. So every functional's value may include some or all of that transfer, and a measured line may be split, or lie higher. ", "binding_energy_eV": {"r²SCAN": 41.03, "HSE06": 41.36, "PBEsol": 40.43}, "shifts": [{"from": "free WOCl4's W bonded to O and 4 Cl", "eV": {"r²SCAN": -1.86, "HSE06": -1.81, "PBEsol": -1.98}, "initial-state_part_in_r²SCAN_eV": -0.85, "final-state_part_in_r²SCAN_eV": -1.01}], "in_r²SCAN": {"bader_charge_without_and_with_the_hole_e": [2.65, 2.37], "species'_gain_of_bader_electrons_with_the_hole": 0.22, "correction_for_the_hole's_images_already_included_eV": 3.13}}, {"line": "Cl 2p3/2", "atom": "Cl2", "which_is": "Cl in WOCl4, bonded to W", "atoms_like_it_with_itself": 4, "bond_lengths_ang": {"W": [2.33]}, "height_over_the_clean_face's_outermost_heavy_atom_ang": 0.6, "binding_energy_eV": {"r²SCAN": 204.16, "HSE06": 204.21, "PBEsol": 204.1}, "shifts": [{"from": "free WOCl4's Cl bonded to W", "eV": {"r²SCAN": -1.84, "HSE06": -1.84, "PBEsol": -1.92}, "initial-state_part_in_r²SCAN_eV": -0.98, "final-state_part_in_r²SCAN_eV": -0.86}], "in_r²SCAN": {"bader_charge_without_and_with_the_hole_e": [-0.51, 0.09], "species'_gain_of_bader_electrons_with_the_hole": 0.1, "correction_for_the_hole's_images_already_included_eV": 3.11}}, {"line": "O 1s", "atom": "O3", "which_is": "O in WOCl4, bonded to W", "atoms_like_it_with_itself": 1, "bond_lengths_ang": {"W": [1.68]}, "height_over_the_clean_face's_outermost_heavy_atom_ang": 2.3, "doubt": "Its energy was slow to settle, probably as electrons drifted into a level that the hole pulls down. So every functional's value may include some or all of that transfer, and a measured line may be split, or lie higher. ", "binding_energy_eV": {"r²SCAN": 536.58, "HSE06": 536.73, "PBEsol": 536.53}, "shifts": [{"from": "the substrate's own line", "eV": {"r²SCAN": 0.55, "HSE06": 0.74, "PBEsol": 0.49}, "initial-state_part_in_r²SCAN_eV": 1.76, "final-state_part_in_r²SCAN_eV": -1.21}, {"from": "free WOCl4's O bonded to W", "eV": {"r²SCAN": -2.27, "HSE06": -2.2, "PBEsol": -2.34}, "initial-state_part_in_r²SCAN_eV": -1.27, "final-state_part_in_r²SCAN_eV": -1.0}], "in_r²SCAN": {"bader_charge_without_and_with_the_hole_e": [-0.73, -0.5], "species'_gain_of_bader_electrons_with_the_hole": 0.17, "correction_for_the_hole's_images_already_included_eV": 3.16}}, {"line": "O 1s", "atom": "O4", "which_is": "surface O bonded to H and Al, and to W of the species", "atoms_like_it_with_itself": 1, "bond_lengths_ang": {"H": [0.97], "Al": [1.81], "species W": [2.22]}, "height_over_the_clean_face's_outermost_heavy_atom_ang": 0.0, "binding_energy_eV": {"r²SCAN": 537.22, "HSE06": 537.24, "PBEsol": 537.14}, "shifts": [{"from": "the substrate's own line", "eV": {"r²SCAN": 1.19, "HSE06": 1.25, "PBEsol": 1.1}, "initial-state_part_in_r²SCAN_eV": 0.75, "final-state_part_in_r²SCAN_eV": 0.44}], "in_r²SCAN": {"bader_charge_without_and_with_the_hole_e": [-1.43, -0.89], "correction_for_the_hole's_images_already_included_eV": 3.03}}, {"line": "O 1s", "atom": "O5", "which_is": "surface O bonded to H and 2 Al", "atoms_like_it_with_itself": 1, "bond_lengths_ang": {"H": [1.01], "Al": [1.78, 1.79]}, "hydrogen_bonds": ["donated to O, 1.65 Å from the H"], "height_over_the_clean_face's_outermost_heavy_atom_ang": -2.5, "binding_energy_eV": {"r²SCAN": 537.77, "HSE06": 537.76, "PBEsol": 537.68}, "shifts": [{"from": "the substrate's own line", "eV": {"r²SCAN": 1.74, "HSE06": 1.77, "PBEsol": 1.64}, "initial-state_part_in_r²SCAN_eV": 1.29, "final-state_part_in_r²SCAN_eV": 0.45}], "in_r²SCAN": {"bader_charge_without_and_with_the_hole_e": [-1.58, -0.93], "correction_for_the_hole's_images_already_included_eV": 2.81}}, {"line": "O 1s", "atom": "O6", "which_is": "surface O bonded to 3 Al", "atoms_like_it_with_itself": 1, "bond_lengths_ang": {"Al": [1.78, 1.79, 1.93]}, "hydrogen_bonds": ["accepted from O, 1.65 Å from the H"], "height_over_the_clean_face's_outermost_heavy_atom_ang": -2.9, "binding_energy_eV": {"r²SCAN": 535.85, "HSE06": 535.82, "PBEsol": 535.91}, "shifts": [{"from": "the substrate's own line", "eV": {"r²SCAN": -0.18, "HSE06": -0.17, "PBEsol": -0.13}, "initial-state_part_in_r²SCAN_eV": -0.19, "final-state_part_in_r²SCAN_eV": 0.01}], "in_r²SCAN": {"bader_charge_without_and_with_the_hole_e": [-1.64, -0.94], "correction_for_the_hole's_images_already_included_eV": 2.79}}], "agreement_of_the_functionals": {"shifts_whose_sign_they_agree_on": 7, "shifts_whose_sign_they_disagree_on": 0, "their_mean_span": "0.14 eV, or 10% of the shifts' mean size"}, "clean_face's_top_atoms'_binding_energies_in_r²SCAN_eV": ["O bonded to H and 2 Al, 1.3 Å deep: 537.32", "O bonded to H and 2 Al, 2.4 Å deep: 537.54", "O bonded to H and Al, 0.0 Å deep: 536.31", "O bonded to H and Al, 0.5 Å deep: 537.19", "O bonded to H and 3 Al, 2.9 Å deep: 537.35", "O bonded to 3 Al, 2.8 Å deep: 535.97", "O bonded to 3 Al, 2.8 Å deep: 536.76", "O bonded to 2 Al, 2.5 Å deep: 535.84"], "structure": {"about": "In Å, with z along the outward normal. The atoms with lines are numbered, and the rest of the species and the slab's nearest atoms follow.", "cell_ang": [[10.363, 0.0, 0.0], [-0.074, 10.699, 0.0], [0.0, 0.0, 25.0]], "atoms": ["W1 0.00 0.00 0.00", "Cl2 0.98 1.99 -0.69", "O3 1.29 -0.50 0.96", "O4 -1.62 0.66 -1.35", "O5 1.26 1.54 -3.84", "O6 -1.16 0.70 -4.24", "Cl -1.36 -1.85 0.35", "Cl -1.19 1.15 1.59", "Cl 0.76 -1.04 -1.96", "H -1.76 1.61 -1.20", "H 0.34 1.16 -3.72", "Al -2.00 2.17 -4.78", "Al 0.92 3.22 -4.31", "Al -0.94 -0.97 -4.87", "Al 2.18 0.35 -4.82", "Al -2.50 0.32 -2.90", "O -2.25 -1.36 -3.61", "H -2.71 -3.33 -1.01", "O -3.07 1.98 -3.25", "O -0.78 3.34 -4.05", "H 2.64 -2.80 -2.74", "O 0.96 -0.74 -5.33", "O 3.16 1.41 -5.81", "O -1.96 -0.88 -6.39", "O -4.05 -0.60 -2.27", "O 1.14 3.47 -6.05", "O -1.63 2.37 -6.65", "O 2.16 4.37 -3.73", "O 3.74 -0.28 -4.11", "O -4.08 0.91 -5.41", "O 2.64 -2.90 -3.71", "H -4.69 -0.32 -1.62", "O -3.23 -3.54 -1.79"]}, "run_times": ["the ground state of a slab in VASP, in PBEsol and then r²SCAN and then HSE06, with its answer to a field (117 atoms): 1,294 s on 16 vCPUs (AMD EPYC).", "a core hole of a slab in VASP, in PBEsol and then r²SCAN and then HSE06, 6 runs (117 atoms): 585 to 1,261 s each on 16 vCPUs (AMD EPYC, Intel Xeon).", "a core hole of a slab in VASP, in r²SCAN and then HSE06 (117 atoms): 561 s on 16 vCPUs (Intel Xeon)."]}